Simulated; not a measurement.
{"formula": "C15H10Br4N2", "space_group": "P-1", "property": "band gap", "method": {"name": "HSE06, without phonons or spin–orbit coupling, but for the values that name the coupling", "program": "dft", "known_error": ""}, "notes": ["Coordinates of k are in the reciprocal axes of the conventional cell."], "structure": {"cell": {"a": 8.195, "b": 8.548, "c": 12.178, "alpha": 78.08, "beta": 82.19, "gamma": 71.23}, "sites": [["C", "2i", 0.0328, 0.2694, 0.4756], ["C", "2i", 0.04, 0.326, 0.6605], ["C", "2i", 0.0518, 0.6889, 0.4223], ["C", "2i", 0.0637, 0.7512, 0.6138], ["C", "2i", 0.2103, 0.2444, 0.4591], ["C", "2i", 0.2201, 0.2951, 0.6488], ["C", "2i", 0.2277, 0.9694, 0.2025], ["C", "2i", 0.2541, 0.22, 0.0605], ["C", "2i", 0.2568, 0.0527, 0.084], ["C", "2i", 0.273, 0.2989, 0.9505], ["C", "2i", 0.2841, 0.9665, 0.9945], ["C", "2i", 0.3001, 0.2545, 0.5445], ["C", "2i", 0.3009, 0.2165, 0.8577], ["C", "2i", 0.3077, 0.0465, 0.8851], ["C", "2i", 0.316, 0.3013, 0.7406], ["H", "2i", -0.0043, 0.2798, 0.3022], ["H", "2i", 0.0893, -0.0076, 0.226], ["H", "2i", 0.0656, 0.8812, 0.603], ["H", "2i", 0.1976, 0.6718, 0.6102], ["H", "2i", 0.1908, 0.663, 0.4081], ["H", "2i", 0.234, 0.2898, 0.1285], ["H", "2i", 0.2861, 0.834, 0.2126], ["H", "2i", 0.28, 0.214, 0.3802], ["H", "2i", 0.2904, 0.8353, 0.0105], ["H", "2i", 0.2808, 1.017, 0.2615], ["N", "2i", 0.4212, 0.3923, 0.7154], ["N", "2i", 0.4877, 0.5282, 0.3076], ["Br", "2i", 0.0871, 0.6041, 0.2063], ["Br", "2i", 0.2499, 0.5317, 0.9272], ["Br", "2i", 0.3564, 0.9129, 0.7706], ["Br", "2i", 0.4561, 0.8017, 0.4819]], "relaxed_in": "r²SCAN+rVV10", "starting_structure": "a measured one from the Crystallography Open Database"}, "values": {"band_gap_eV": 3.33, "gap_type": "indirect", "valence_top_at": "Γ", "conduction_bottom_at": "zone-boundary point k = (0.5, 0.5, 0)", "least_direct_gap_eV": 3.42, "least_direct_gap_at": "zone-boundary point k = (0, 0.5, 0.5)", "band_gap_with_spin_orbit_eV": 3.33}, "ground_state": {"method": "r²SCAN+rVV10", "program": "dft", "energy_above_hull_meV_per_atom": 356, "band_gap_eV": 2.42, "magnetic_order": "none"}, "notes_on_the_results": {"notes": ["Spin–orbit coupling doesn't change the gap in r²SCAN on this structure, and so is taken not to change HSE06's."]}, "run_times": {"this_property": ["HSE06 single point with band energies (62 atoms, 12 k-points, bands at 6 k-points): 48 s on 32 vCPUs (Intel Xeon).", "r²SCAN single point, 2 runs (62 atoms): 19 s (12 k-points) and 45 s (60 k-points) on 16 vCPUs (Intel Xeon).", "r²SCAN single point with band energies, 2 runs (62 atoms, 12 k-points): 25 s (bands at 30 k-points) and 49 s (bands at 95 k-points) on 16 vCPUs (Intel Xeon).", "r²SCAN+SOC single point with band energies (62 atoms, 12 k-points, with a search for the band edges over many further k-points): 80 s on 16 vCPUs (Intel Xeon).", "Together these used 84 vCPU-minutes.", "Of these, the runs added for a study of the band edges with spin–orbit coupling (methods run: r²SCAN, r²SCAN+SOC) used 58 vCPU-minutes.", "A calculation may also rest on runs that weren't added for it."]}}